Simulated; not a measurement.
{"material": "amorphous SiO₂/largely crystalline HfO₂ with an oxide layer of 50% Hg and 50% Mo", "family": "dipole layers between amorphous silica and largely crystalline hafnia", "design": {"dopant": "Mo", "codopant": "Hg", "share": 50}, "added_cations_1e14_per_cm2": {"Hg": 3.63, "Mo": 3.63}, "method": "Learned potentials made this structure. NEP89 quenched the two films, and PET-MAD relaxed them, and then, with every mass set to 25 u, melted the middle of the stack at 5000 K, held it at 3200 K for 4.5 ps, cooled it to 1400 K in 9 ps and then to 100 K, and relaxed it. r²SCAN at 500 eV (PAW, Γ point, dipole correction) then relaxed it for up to 12 steps, towards 0.12 eV/Å. Atoms tagged 0 stayed where the potentials put them, and those tagged 2 moved as one body. The undoped stacks' and crystalline oxides' values were calculated beforehand in the DFT code, with the same PAW files. A threshold shift is the vacuum step of a blank, which is the same stack with a layer of HfO₂, less this stack's.", "check_against_measurements": "This method missed its check: for six elements, differences between mean shifts were 0.32 V off, where 0.25 was allowed and predicting no change gives 0.44. That supports a large change's direction, and not its size. The other quantities are unchecked. No measured shift was compared for Hg. No measured shift was compared for Mo.", "limits": "There is no silicon channel, gate metal or fixed charge, and the layer was put at the interface by hand. The potentials have no explicit long-range electrostatics. PET-MAD's energies favour large dipoles more than r²SCAN's do, so it probably exaggerates differences between layers. The slab's free faces can set its gap. The melt's height is fixed by an assumed volume for each oxide, which the added thickness mostly repeats.", "note": "This is one small glass. Its step scatters from glass to glass by 0.6 to 1.2 V, depending on the layer, so only the mean of many is a prediction. A state's shares are as the DFT code divides it among the atoms, and another division would give other shares.", "zero_of_the_shifts": "The blank only adds HfO₂ to HfO₂, which should shift nothing, yet its vacuum step lies 0.26 ± 0.05 V from that of the stack with no layer, for an unknown cause. So the zero of these shifts is unsure by about that much, and those from the blank were mostly more negative than the measured ones.", "threshold_shift_of_all_cells_V": {"mean": -0.669, "standard_error": 0.073, "cells": 98, "mean_from_the_stack_with_no_layer": -0.416}, "left_out_of_the_mean_because": "the gap was under 0.2 eV", "r2SCAN": {"vacuum_step_hafnia_less_silica_eV": -0.644, "slab_gap_eV": 0.02, "highest_filled_state_shares": {"Si": 0.0, "O": 0.9, "Hf": 0.04, "Hg": 0.06, "Mo": 0.0}, "lowest_empty_state_shares": {"Si": 0.0, "O": 0.95, "Hf": 0.04, "Hg": 0.01, "Mo": 0.0}, "threshold_shift_V": -1.757, "largest_force_left_eV_per_angstrom": 0.097, "dopants": {"Hg": {"effective_coordination_number": 4.79, "oxygen_bond_angstrom": 2.402, "share_of_its_oxygens_on_Si": 0.71, "share_of_its_oxygens_on_Hf": 0.24}, "Mo": {"effective_coordination_number": 3.95, "oxygen_bond_angstrom": 1.774, "share_of_its_oxygens_on_Si": 0.35, "share_of_its_oxygens_on_Hf": 0.24}}, "Si_O_Si_bridges": 44, "oxygens_on_one_Si": 8, "O_O_bonds": 0}, "structure_from_the_learned_potentials": {"cell_angstrom": [10.5, 10.5, 30.0], "elements": "Si O O O O O Si Si Si O O Si O O O O Si O Si O O Si Si O O O Si O O Si O O Si Si O Si O Si O O Si Si Si O O O O O Si O O O O O O O O O Si O O O Si O Si O Si O O O Si O Hf Hf Hf O O O O O O O O O O O O Hf Hf Hf O O Hf Hf Hf O Hf Hf O Hf Hf O O O O O Hf O O O Hf Hf O Hf O O O Hf O Hf O O O O O O O O Hf O O O O O O Hf Hf Hf O Hf O O O O Hg Hg O O O O O Mo O Mo O O O Mo Mo O Hg Hg O O O O O O", "tags": "111000101110100101011000000101000111100011001001010100101011011010010101222211222112211111121122212121211122111121112212211112222212212122211122111111111111111111111111", "positions_angstrom": [[10.042, 5.733, 11.077], [9.058, 5.243, 9.894], [4.136, 1.678, 10.957], [1.648, 9.165, 5.671], [3.771, 7.743, 5.293], [7.476, 1.032, 5.934], [4.576, 4.311, 12.487], [8.667, 5.42, 8.347], [8.85, 6.371, 13.874], [4.202, 2.911, 13.239], [5.161, 5.288, 13.606], [5.131, 8.196, 6.08], [0.657, 6.798, 10.511], [7.151, 5.95, 8.227], [3.136, 3.356, 7.236], [8.79, 8.002, 14.119], [9.757, 3.975, 6.324], [9.061, 6.225, 12.264], [4.71, 3.02, 7.208], [3.207, 4.829, 11.741], [1.947, 4.168, 9.516], [0.182, 9.459, 6.287], [2.316, 7.725, 5.989], [6.136, 0.165, 7.956], [9.752, 8.157, 5.949], [8.655, 4.036, 7.513], [6.038, 0.501, 6.396], [3.146, 0.602, 13.253], [9.465, 2.635, 5.519], [1.902, 4.026, 11.156], [4.958, 1.707, 6.27], [1.26, 6.576, 5.57], [10.224, 6.617, 6.134], [3.723, 8.944, 10.757], [9.653, 2.752, 13.944], [5.372, 2.512, 10.323], [0.73, 8.021, 15.917], [5.891, 5.716, 7.238], [1.317, 1.88, 8.538], [0.708, 3.971, 7.042], [6.334, 10.492, 9.552], [5.955, 5.728, 15.003], [0.189, 0.71, 8.696], [9.818, 6.382, 7.706], [8.525, 0.137, 12.31], [0.458, 9.828, 7.863], [9.933, 0.17, 5.571], [6.58, 1.43, 10.288], [9.016, 1.282, 6.287], [3.075, 8.912, 15.052], [6.062, 6.858, 6.064], [10.134, 0.603, 10.196], [9.345, 1.273, 7.908], [4.539, 5.926, 8.13], [3.735, 7.513, 9.984], [2.402, 7.455, 7.599], [9.917, 8.814, 11.16], [9.585, 5.311, 5.396], [3.306, 1.891, 12.34], [5.594, 3.85, 11.24], [4.741, 8.423, 7.651], [4.973, 9.774, 10.123], [0.929, 8.246, 11.181], [5.104, 2.772, 8.752], [9.031, 10.118, 10.856], [5.697, 9.625, 5.573], [1.774, 3.389, 8.107], [1.936, 2.511, 11.736], [5.662, 4.224, 6.638], [7.522, 5.699, 14.471], [3.788, 7.325, 8.406], [7.74, 9.731, 9.925], [4.386, 4.511, 24.267], [7.886, 9.763, 24.285], [6.136, 1.846, 23.171], [7.886, 0.731, 22.893], [2.645, 7.519, 21.03], [5.69, 0.3, 17.157], [6.138, 8.469, 24.655], [4.387, 3.258, 22.682], [7.89, 8.513, 22.7], [5.809, 4.486, 20.477], [2.001, 5.536, 16.745], [6.134, 5.658, 24.7], [6.133, 0.412, 24.707], [3.637, 4.099, 18.788], [6.214, 1.935, 21.007], [1.876, 3.66, 17.789], [4.483, 8.078, 20.172], [5.702, 4.998, 18.441], [3.39, 9.129, 18.732], [4.386, 0.73, 22.885], [9.379, 5.97, 19.354], [0.657, 3.399, 20.64], [4.386, 9.765, 24.282], [0.886, 0.732, 22.886], [0.886, 4.512, 24.273], [7.645, 3.456, 20.432], [4.389, 8.51, 22.699], [6.363, 0.831, 19.004], [7.885, 4.511, 24.271], [9.365, 4.501, 20.796], [2.636, 0.415, 24.703], [8.03, 10.135, 18.904], [5.863, 2.849, 18.517], [4.169, 1.173, 19.489], [2.638, 7.101, 23.18], [9.633, 3.219, 24.646], [9.784, 1.952, 21.074], [0.962, 2.248, 18.999], [2.54, 0.378, 18.661], [0.864, 8.51, 20.628], [9.639, 8.471, 24.656], [7.731, 8.658, 20.426], [8.117, 7.441, 18.997], [0.485, 10.493, 17.869], [7.887, 5.986, 22.887], [9.636, 1.849, 23.175], [5.88, 9.614, 20.068], [9.638, 7.102, 23.181], [2.638, 5.66, 24.7], [1.399, 10.386, 20.219], [9.576, 9.651, 20.747], [9.765, 7.154, 21.044], [2.544, 2.631, 21.103], [2.638, 3.219, 24.638], [0.882, 3.259, 22.689], [9.637, 0.414, 24.707], [2.636, 1.848, 23.169], [7.886, 3.259, 22.685], [9.71, 6.023, 17.182], [9.636, 5.659, 24.701], [0.888, 5.984, 22.886], [0.688, 7.539, 18.787], [0.887, 8.51, 22.699], [9.752, 0.659, 19.418], [0.886, 9.766, 24.281], [6.137, 7.102, 23.179], [6.135, 3.217, 24.64], [4.407, 2.961, 20.404], [6.198, 7.35, 21.12], [4.936, 6.768, 18.756], [4.388, 5.984, 22.882], [2.636, 8.472, 24.653], [5.541, 8.916, 16.466], [6.45, 7.057, 11.299], [2.071, 9.278, 10.541], [0.227, 3.358, 16.488], [1.43, 8.002, 12.716], [5.713, 4.672, 16.249], [8.198, 2.032, 19.118], [2.436, 9.383, 13.575], [0.801, 4.822, 19.149], [0.173, 3.842, 14.759], [10.15, 5.661, 14.527], [7.716, 4.853, 18.853], [6.413, 9.614, 13.867], [0.774, 6.807, 17.115], [8.097, 9.713, 13.88], [0.83, 10.205, 13.921], [4.763, 2.438, 16.544], [0.47, 0.115, 15.897], [5.518, 7.186, 15.449], [1.779, 3.631, 14.233], [3.869, 8.833, 12.346], [8.49, 0.148, 15.245], [2.721, 1.87, 17.057], [0.456, 4.542, 11.657]]}, "structure_after_r2SCAN": {"cell_angstrom": [10.5, 10.5, 30.0], "elements": "Si O O O O O Si Si Si O O Si O O O O Si O Si O O Si Si O O O Si O O Si O O Si Si O Si O Si O O Si Si Si O O O O O Si O O O O O O O O O Si O O O Si O Si O Si O O O Si O Hf Hf Hf O O O O O O O O O O O O Hf Hf Hf O O Hf Hf Hf O Hf Hf O Hf Hf O O O O O Hf O O O Hf Hf O Hf O O O Hf O Hf O O O O O O O O Hf O O O O O O Hf Hf Hf O Hf O O O O Hg Hg O O O O O Mo O Mo O O O Mo Mo O Hg Hg O O O O O O", "tags": "111000101110100101011000000101000111100011001001010100101011011010010101222211222112211111121122212121211122111121112212211112222212212122211122111111111111111111111111", "positions_angstrom": [[10.038, 5.742, 11.061], [9.074, 5.212, 9.883], [4.139, 1.698, 10.968], [1.648, 9.165, 5.671], [3.771, 7.743, 5.293], [7.476, 1.032, 5.934], [4.564, 4.346, 12.452], [8.667, 5.42, 8.347], [8.802, 6.402, 13.823], [4.221, 2.954, 13.236], [5.118, 5.386, 13.528], [5.131, 8.196, 6.08], [0.639, 6.811, 10.488], [7.151, 5.95, 8.227], [3.136, 3.356, 7.236], [8.695, 8.027, 14.056], [9.757, 3.975, 6.324], [9.019, 6.244, 12.214], [4.71, 3.02, 7.208], [3.193, 4.848, 11.712], [1.919, 4.17, 9.517], [0.182, 9.459, 6.287], [2.316, 7.725, 5.989], [6.136, 0.165, 7.956], [9.752, 8.157, 5.949], [8.655, 4.036, 7.513], [6.038, 0.501, 6.396], [3.177, 0.63, 13.272], [9.465, 2.635, 5.519], [1.891, 4.035, 11.153], [4.958, 1.707, 6.27], [1.26, 6.576, 5.57], [10.224, 6.617, 6.134], [3.719, 8.958, 10.742], [9.74, 2.777, 13.799], [5.375, 2.522, 10.319], [0.588, 8.119, 15.811], [5.891, 5.716, 7.238], [1.317, 1.88, 8.538], [0.708, 3.971, 7.042], [6.339, 10.501, 9.548], [5.916, 5.791, 14.926], [0.189, 0.71, 8.696], [9.818, 6.382, 7.706], [8.498, 0.15, 12.292], [0.458, 9.828, 7.863], [9.933, 0.17, 5.571], [6.58, 1.437, 10.291], [9.016, 1.282, 6.287], [3.035, 8.954, 15.049], [6.062, 6.858, 6.064], [10.134, 0.617, 10.197], [9.345, 1.273, 7.908], [4.539, 5.926, 8.13], [3.752, 7.516, 9.988], [2.402, 7.455, 7.599], [9.92, 8.83, 11.158], [9.585, 5.311, 5.396], [3.318, 1.915, 12.354], [5.589, 3.873, 11.221], [4.741, 8.423, 7.651], [4.973, 9.788, 10.114], [0.929, 8.254, 11.165], [5.104, 2.772, 8.752], [9.033, 10.128, 10.85], [5.697, 9.625, 5.573], [1.774, 3.389, 8.107], [1.942, 2.53, 11.756], [5.662, 4.224, 6.638], [7.483, 5.694, 14.407], [3.788, 7.325, 8.406], [7.747, 9.736, 9.911], [4.191, 4.618, 24.15], [7.691, 9.87, 24.169], [5.941, 1.954, 23.054], [7.691, 0.838, 22.776], [2.45, 7.626, 20.908], [5.457, 0.409, 17.036], [5.942, 8.576, 24.538], [4.192, 3.365, 22.566], [7.695, 8.62, 22.583], [5.658, 4.586, 20.354], [1.853, 5.643, 16.654], [5.939, 5.765, 24.583], [5.938, 0.519, 24.59], [3.519, 4.213, 18.684], [6.026, 2.053, 20.886], [1.722, 3.774, 17.675], [4.265, 8.194, 20.044], [5.526, 5.119, 18.328], [3.213, 9.262, 18.631], [4.191, 0.838, 22.768], [9.214, 6.075, 19.23], [0.474, 3.512, 20.526], [4.19, 9.872, 24.165], [0.69, 0.839, 22.769], [0.691, 4.619, 24.156], [7.485, 3.567, 20.369], [4.193, 8.617, 22.582], [6.138, 0.914, 18.89], [7.689, 4.618, 24.154], [9.198, 4.629, 20.68], [2.441, 0.522, 24.586], [7.857, 10.245, 18.786], [5.633, 2.926, 18.36], [3.995, 1.296, 19.389], [2.442, 7.208, 23.063], [9.437, 3.326, 24.529], [9.539, 2.09, 20.914], [0.795, 2.371, 18.891], [2.358, 0.507, 18.533], [0.671, 8.618, 20.519], [9.444, 8.578, 24.539], [7.55, 8.777, 20.347], [7.872, 7.546, 18.881], [0.316, 10.65, 17.7], [7.692, 6.093, 22.77], [9.44, 1.956, 23.058], [5.704, 9.722, 19.99], [9.442, 7.209, 23.064], [2.443, 5.766, 24.584], [1.165, 10.503, 20.057], [9.391, 9.775, 20.627], [9.558, 7.285, 20.906], [2.357, 2.727, 20.977], [2.442, 3.326, 24.521], [0.686, 3.366, 22.572], [9.442, 0.521, 24.59], [2.441, 1.955, 23.052], [7.69, 3.366, 22.569], [9.533, 6.128, 17.079], [9.441, 5.766, 24.584], [0.692, 6.091, 22.77], [0.508, 7.654, 18.67], [0.691, 8.616, 22.582], [9.613, 0.755, 19.292], [0.691, 9.873, 24.165], [5.942, 7.208, 23.062], [5.94, 3.324, 24.523], [4.225, 3.079, 20.329], [6.011, 7.453, 20.993], [4.761, 6.883, 18.654], [4.192, 6.091, 22.765], [2.441, 8.578, 24.536], [5.476, 9.014, 16.358], [6.454, 7.107, 11.287], [2.071, 9.281, 10.512], [0.099, 3.448, 16.4], [1.448, 8.007, 12.687], [5.586, 4.738, 16.154], [7.918, 2.131, 18.975], [2.423, 9.412, 13.553], [0.661, 4.947, 19.063], [0.184, 3.897, 14.66], [10.115, 5.712, 14.468], [7.557, 4.941, 18.743], [6.313, 9.666, 13.8], [0.608, 6.903, 17.002], [7.999, 9.74, 13.842], [0.812, 10.258, 13.778], [4.608, 2.55, 16.284], [0.4, 0.213, 15.723], [5.565, 7.259, 15.4], [1.836, 3.72, 14.259], [3.857, 8.863, 12.33], [8.379, 0.163, 15.219], [2.596, 2.007, 16.974], [0.46, 4.575, 11.679]]}, "run_times": ["melt and quench of 2 cells with the learned potential PET-MAD, 64 runs (168 atoms): 3,523 to 6,731 s each on 4 vCPUs (AMD EPYC, Intel Xeon).", "r²SCAN relaxation, 121 runs (168 atoms): 166 to 1,417 s each on 16 vCPUs (AMD EPYC, Intel Xeon).", "HSE06 single point, 3 runs (168 atoms): 482 to 1,076 s each on 16 vCPUs (AMD EPYC, Intel Xeon)."]}